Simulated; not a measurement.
{"formula": "La4Ag3Zn", "space_group": "Pmm2", "property": "magnetic moments under pressure", "method": {"name": "r²SCAN, from cells of slightly less and more volume with the shape and atoms relaxed, at 0 K", "program": "dft", "known_error": "In our tests of r²SCAN on three strongly magnetic metals, the net moment's fall with pressure was within 12% of the measured one in two of them, but three times too small in YFe₂, and in 29 crystals whose d ln m/d ln V was 1 or more, another meta-GGA found no magnetic order in half, and typically differed by a factor of two in the rest."}, "caution": "The crystal's structure or ground state is in some doubt; see the notes after the results.", "values": {"log_moment_slope_with_log_volume": 0.34, "hydrostatic_bulk_modulus_GPa": 47.8}, "structure": {"cell": {"a": 4.022, "b": 4.809, "c": 11.732}, "sites": [["La", "1a", 0, 0, 0], ["La", "1b", 0, 0.5, 0.285], ["La", "1c", 0.5, 0, 0.4991], ["La", "1d", 0.5, 0.5, 0.7883], ["Ag", "1a", 0, 0, 0.7154], ["Ag", "1b", 0, 0.5, 0.5688], ["Ag", "1c", 0.5, 0, 0.2121], ["Zn", "1d", 0.5, 0.5, 0.0699]], "relaxed_in": "r²SCAN", "starting_structure": "a calculated one from the Alexandria database"}, "ground_state": {"method": "r²SCAN", "program": "dft", "energy_above_hull_meV_per_atom": 22, "magnetic_order": "ferromagnetic", "kind_of_order_is_decided_in_this_method": false}, "notes_on_the_results": {"notes": ["With 2% less and more volume (steps of 0.02 in ln V), and the shape and atoms relaxed, in the same magnetic order, the pressure changes by +0.99 and −0.92 GPa, which is a bulk modulus of 47.8 GPa. Each 1% of volume changes a by 0.57%, b by 0.29% and c by 0.14%.", "The integral of the spin density's size, which is 0.19 μB per atom, changes by −0.79% when squeezed and by +0.56% when stretched, so d ln m/d ln V is 0.34. The net moment changes by −0.009 and +0.008 μB per formula unit.", "The remaining notes are on the crystal's structure and ground state.", "Another structure of this formula, one from Alexandria in space group P4/mmm, lies 16 meV per atom below the crystal.", "The magnetic order is undecided, since the lowest states are too close to rank with confidence. DFT often gives a metal weak moments that the real one lacks, so this one's may not be real."]}, "run_times": {"this_property": ["r²SCAN relaxation in a fixed cell, 6 runs (8 atoms, 378 k-points, spin-polarised): from 69 s (1 step) to 2.2 min (3 steps) on 16 vCPUs, summing to 9.7 min."]}}